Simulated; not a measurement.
{"formula": "SrLa2Co3O9", "space_group": "P-1", "property": "refractive index and optical absorption", "method": {"name": "r²SCAN+U by independent particles, moved to HSE06's gap, without excitons, local fields, phonons or spin–orbit coupling", "program": "dft", "known_error": "We have no test on magnets, and in our tests on 54 other crystals with direct gaps over 1.2 eV, it missed the refractive index measured below the gap by 3% on average."}, "notes": ["HSE06 can hold up moments and open a false gap in a compound that is really a metal, as many with one d electron or a mixed valence are.", "The onsets share the error of HSE06's gap. In our tests on 44 magnetic insulators of 3d metals, HSE06 missed the measured gap, mostly an edge of absorption, by 0.7 eV on average, and was usually too wide.", "Coordinates of k are in the reciprocal axes of the conventional cell.", "The remaining notes are on the crystal's structure and ground state.", "In our tests on oxides, the gap in r²SCAN with a U missed measured ones by 0.5 eV on average, and was about as often too wide as too narrow.", "r²SCAN+U can choose the wrong magnetic order, or give one to a crystal that really has none.", "With a U, an order of the d orbitals can distort a crystal far more than it really does."], "caution": "Some of these results are doubtful; see the notes after them.", "values": {"refractive_index_at_long_wavelengths": 2.79, "electronic_permittivity": 7.76, "refractive_index_at_589_nm": 3.62, "refractive_index_at_589_nm_by_polarisation": {"at 27° from c": 3.37, "at 57° from a": 3.45, "at 40° from a": 4.02}, "birefringence_at_long_wavelengths": 0.201, "birefringence_at_589_nm": 0.642, "abbe_number": null, "onset_of_direct_absorption_at_1_per_μm_eV": 1.73, "onset_above_band_gap_eV": 0.24, "onset_of_direct_absorption_at_10_per_μm_eV": 2.11, "direct_absorption_at_589_nm_per_μm": 9.5, "efficiency_of_an_ideal_solar_cell_0.5_μm_thick_by_direct_absorption_percent": 24.6}, "structure": {"cell": {"a": 5.428, "b": 5.458, "c": 13.2, "alpha": 89.03, "beta": 88.75, "gamma": 60.77}, "sites": [["Sr", "2i", 0.0022, 0.0016, 0.2469], ["La", "2i", 0.3323, 0.3342, 0.5863], ["La", "2i", 0.3341, 0.3343, 0.0835], ["Co", "1a", 0, 0, 0], ["Co", "1b", 0, 0, 0.5], ["Co", "2i", 0.3341, 0.3334, 0.3337], ["Co", "2i", 0.3351, 0.3307, 0.8339], ["O", "2i", 0.0133, 0.4593, 0.2548], ["O", "2i", 0.1219, 0.2143, 0.9154], ["O", "2i", 0.1318, 0.6471, 0.4192], ["O", "2i", 0.2098, 0.1204, 0.4198], ["O", "2i", 0.219, 0.6624, 0.9229], ["O", "2i", 0.3298, 0.8921, 0.0806], ["O", "2i", 0.3494, 0.7791, 0.582], ["O", "2i", 0.4685, 0.5408, 0.2515], ["O", "2i", 0.4681, 0.9847, 0.7455]], "relaxed_in": "r²SCAN+U (U = 2.3 eV on Co)", "starting_structure": "a calculated one from the Materials Project"}, "ground_state": {"method": "r²SCAN+U", "program": "dft", "energy_above_hull_meV_per_atom": 10, "magnetic_order": "ferromagnetic", "kind_of_order_is_decided_in_this_method": false}, "notes_on_the_results": {"notes": ["Every transition is moved up by 0.94 eV, which makes the least direct gap 1.52 eV, as in HSE06. The band gap in HSE06 is 1.49 eV, and without phonons nothing is absorbed between the two.", "The transition across r²SCAN+U's least direct gap, at the zone-boundary point k = (0.5, 0.5, 0.5), is forbidden or nearly so: its Kane energy 2|p|²/m is under 0.01 eV. The first transition at that point whose mean Kane energy is 1 eV or more lies 1.20 eV higher.", "Some polarisation reaches 1 per μm at 1.63 eV, and at 1.94 eV all of them do, a spread of 0.32 eV. The first polarisation lies at 38° from a and the last at 13° from c, 78° apart.", "Up to 9 eV, the mean ε₂, smoothed by 0.1 eV, has peaks of 11 at 2.8 eV and 3.8 at 6.8 eV.", "Light of 589 nm lies above the direct gap, so the index there is the real part of a complex one, which we haven't tested and which can change fast with the wavelength. The mean index rises by 0.3837 from 656 to 486 nm, for an Abbe number of 6.8, which doesn't count, since the crystal absorbs at or near those wavelengths.", "Sunlight (AM1.5G) offers 29.4 mA/cm² above the band gap of 1.49 eV, of which a film 500 nm thick on a mirror, with no reflection at its front, absorbs 22.6. With only the radiative loss of a perfect absorber with that gap, a film's efficiency would be 24.6%. That is as uncertain as the absorption near the edge.", "The shift exceeds the gap that it corrects, so the strength of the absorption near the edge is uncertain. Where that absorption is strong, the index is uncertain too, even at long wavelengths. In a magnet one shift for all transitions is crude, and those within an ion's own shell, which colour many such crystals, are missing. r²SCAN+U misplaces the f levels of La, so the transitions from or to them are unreliable.", "The remaining notes are on the crystal's structure and ground state.", "The crystal's relaxation began in space group C2/m with 30 atoms in the primitive cell, and didn't keep that symmetry."]}, "run_times": {"this_property": ["HSE06 single point with band energies (30 atoms, 24 k-points, bands at 6 k-points, spin-polarised): 3.9 min on 16 vCPUs (Intel Xeon).", "r²SCAN+U single point with independent-particle optics (30 atoms, 140 k-points, 311 bands, k·p interpolation between the k-points, spin-polarised): 3.4 min on 16 vCPUs (AMD EPYC).", "r²SCAN+U single point with independent-particle optics (30 atoms, 140 k-points, 1 k-point for the optics, 126 empty bands, spin-polarised): 12 min on 16 vCPUs (AMD EPYC).", "Together these used 5.2 vCPU-hours."]}}